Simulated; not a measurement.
{"material": "amorphous Ti₀.₉Sn₀.₁O₂ on GaN", "family": "amorphous insulators on GaN and silicon carbide", "design": {"channel": "GaN", "host": "Ti", "guest": "Sn", "share": 0.1, "nitrogen": 0}, "what": "band alignment of amorphous Ti₀.₉Sn₀.₁O₂ on GaN(0001)", "method": "The line-up is the mean of 10 stacks in r²SCAN, and the insulator's edges are the median of 6 vibrating cells in dielectric-dependent PBE0. All were quenched with the learned potential PET-MAD. The channel's edges are HSE06's, with spin–orbit coupling. The code is our DFT code, but for the channel's lattice and spin–orbit shift and the permittivity, which are VASP's. The interfaces are abrupt, with no interlayer. A stack has a gap if r²SCAN gives it over 0.3 eV at its one k-point. The others are averaged in, and the barriers are unsound if they are the majority. VASP is version 6.6.1, in our patched build r9 for the channel, and our patched build r10 for the permittivity. Stacks and cells of the glass are tested by their structures, with limits of our own, and those that fail are left out of the means. A stack fails if no chain of bonds leads through its insulator, if it holds a molecule of N₂, or if it partly crystallised. A cell of the glass fails for either of the last two reasons, and also counts as partly crystallised if neighbouring cations' bond-order vectors q₆ overlap by over 0.5 on average. One with a bond between two anions is also run in r²SCAN on 2×2×2 k-points, and fails unless it has a gap of at least 0.5 eV there. Any that fail several tests are counted under only one. The method's own check against measurements was made without these tests. In 1 of the 6 cells of the glass that count, the relaxation stopped with a force of over 0.1 eV/Å left. The largest is 0.13 eV/Å. In 2 of the 6 cells of the glass that count, the conduction edge passes over a different number of empty levels in the snapshot than at rest, so its shift with the vibrations is partly a change of level. PET-MAD gives forces in two ways, as the gradient of its energy and by a quicker direct prediction, which needn't agree with it. The glass alone was quenched with the gradient. The stacks, and the glasses in the method's own check against measurements, were quenched with the direct forces. On average, the middles of the stacks' films are 89% as dense as the glass. The optical permittivity is from r²SCAN in VASP.", "check_against_measurements": {"summary": "Barriers for holes were compared with 18 photoemission values from three groups, mostly of simple oxides on GaN. A change of insulator within one group's values was 0.63 eV off, against 1.03 eV for predicting no change, but among the metal oxides alone it was hardly better than predicting no change. Barriers for electrons failed the same check (1.6 eV off, no better than no change), and oxynitrides, the interface's own dipole and the other properties are unchecked.", "properties": {"barrier for holes": {"bar": "missed, with an error in a change of 0.63 eV, where 0.5 was allowed and predicting no change gives 1.03", "least_change_taken_as_resolved": "0.65 eV"}}, "failed": {"barrier for electrons": "an error in a change of 1.63 eV, against a bar of 0.50 and 1.60 for predicting no change"}}, "known_limit": "Against 12 measured cases on GaN and SiC, ten of this method's conduction edges were within about 0.8 eV, as often high as low. MgO's was about 3 eV too low, and that of an oxide of Al and Ti 1.5 eV too high. So a change in the barrier for electrons between insulators was no better than predicting none.", "caveats": ["By our own rule, a cell is partly crystallised if its cations' strongest Bragg peak is over half a perfect crystal's. Glassy ones have 0.15 to 0.4 of it, and some lie between.", "The hybrid's gaps of these glasses can miss those of real films by about 2 eV either way. Silica's is 9.9 eV against a measured 8.9 (Afanas'ev and Stesmans, 2000), and MgO's barriers on GaN are 2.3 eV for holes and 0.1 for electrons, against a measured 1.2 and 2.8 (Supardan and colleagues, 2019)."], "against_photoemission": "This very pair wasn't compared. In the check's TiO₂ on GaN, the insulator's conduction edge over the channel's valence edge is 0.53 eV above one group's measured value, and the barrier for holes is 0.34 eV above one group's measured value. This design may miss by another amount.", "percent_of_stacks_with_a_gap": 100.0, "channel_gap_ev": 3.154, "values": {"electron_barrier_ev": 0.452, "hole_barrier_ev": 0.995, "insulator_gap_ev": 4.601, "density_g_cm3": 3.567, "optical_permittivity": 4.517}, "standard_errors_of_sampling": {"electron_barrier_ev": 0.063, "hole_barrier_ev": 0.058, "insulator_gap_ev": 0.088, "density_g_cm3": 0.039, "optical_permittivity": 0.062}, "tests_of_the_structures": {"stacks": {"calculated": 10, "passed": 10}, "cells_of_the_glass": {"calculated": 6, "passed": 6}}, "definitions": "The barrier for holes is the channel's valence edge less the insulator's, and that for electrons is the insulator's conduction edge less the channel's. By our own rule, the glass's valence edge passes over one filled level for every 20 anions, which in oxides usually puts it 0.2 to 0.7 eV under the highest, and with nitrogen can put it further. Its conduction edge passes over up to as many empty levels that are spread over fewer than ten atoms.", "run_times": ["r²SCAN and HSE06 on the channel's crystal in our DFT code (4 atoms): 11 s on 16 vCPUs (Intel Xeon).", "melt and quench of the insulator on the channel with PET-MAD, 10 runs (288 atoms): 1,511 to 2,549 s each on 16 vCPUs (AMD EPYC).", "r²SCAN relaxation of the stack in our DFT code, 10 runs (378 atoms): 548 to 1,184 s each on 16 vCPUs (Intel Xeon).", "melt, quench and vibrations of the glass with PET-MAD, on its energy's gradient, 6 runs (105 atoms): 10,091 to 10,560 s each on 4 vCPUs (AMD EPYC).", "r²SCAN relaxation of the glass in our DFT code, 6 runs (105 atoms): 224 to 748 s each on 16 vCPUs (AMD EPYC, Intel Xeon).", "levels of the glass in our DFT code, once with HSE06 and twice with dielectric-dependent PBE0, 6 runs (105 atoms): 356 to 1,175 s each on 16 vCPUs (AMD EPYC, Intel Xeon)."]}